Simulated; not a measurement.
{"formula": "Lu5Sn3", "space_group": "P6_3/mcm", "property": "relaxed structure and ground state", "method": {"name": "LDA", "program": "dft", "in_general": "The crystal is relaxed with density functional theory in a plane-wave PAW code, using LDA, the local density approximation, with spin. DFT starts from a learned potential's guess (PET-MAD or PET-OMat) where that lies near the starting structure, and from the starting structure too where the guess goes far. A few collinear magnetic orders are tried wherever a moment survives, and the relaxation keeps the starting symmetry unless such an order lowers it. All this is at 0 K, for perfectly ordered crystals, without zero-point energy, spin–orbit coupling, a Hubbard U or long-range dispersion forces.", "caveats": ["Its PAW files were made for PBE, and in tests two programs' LDA formation energies typically differed by 0.01 eV per atom, and by 0.02 in oxides."]}, "values": {"volume_Å3_per_atom": 24.46, "density_g_per_cm3": 10.44, "formation_energy_eV_per_atom": -0.707, "band_gap_eV": 0.0, "magnetic_order": "none"}, "structure": {"cell": {"a": 8.546, "c": 6.188}, "sites": [["Lu", "4d", "1/3", "2/3", 0], ["Lu", "6g", 0.2361, 0, 0.25], ["Sn", "6g", 0.6045, 0, 0.25]], "relaxed_in": "LDA", "starting_structure": "a calculated one from the Materials Project", "before_relaxation": {"space_group": "P6_3/mcm", "cell": {"a": 8.708, "c": 6.368}, "sites": [["Lu", "4d", "1/3", "2/3", 0], ["Lu", "6g", 0.2373, 0, 0.25], ["Sn", "6g", 0.6054, 0, 0.25]]}}, "notes_on_the_results": {"notes": ["Relaxed Lu₅Sn₃: space group P6_3/mcm, 16 atoms in the primitive cell, 24.46 Å³ per atom, 10.44 g/cm³", "Neighbours: Lu1 has 6 Sn at 3.05 Å and 8 Lu (2 at 3.09 and 6 at 3.68 Å). Lu2 has 5 Sn (2 at 2.95, 1 at 3.15 and 2 at 3.38 Å) and 10 Lu (2 at 3.50, 4 at 3.68 and 4 at 3.69 Å). Sn has 9 Lu at 2.95 to 3.38 Å and 2 Sn at 3.57 Å.", "Formation energy: −0.707 eV per atom, from hcp Lu (space group P6_3/mmc) and white Sn (space group I4_1/amd; LDA puts this form 18 meV per atom lower than grey Sn).", "Magnetism: no moments. No lower state came from starting with parallel spins.", "Band gap (LDA): none, so it is a metal. The density of states at the Fermi level, averaged over about 0.1 eV, is 0.52 per eV per atom."]}, "run_times": {"this_calculation": ["LDA single point, 5 runs (16 atoms): from 15 s (96 k-points, spin-polarised, light settings) to 44 s (288 k-points) on 4 vCPUs, summing to 1.8 min.", "LDA relaxation (16 atoms, 150 k-points, 4 steps): 8 s on 16 vCPUs (AMD EPYC).", "LDA single point with band energies (16 atoms, 175 k-points, bands at 78 k-points): 16 s on 16 vCPUs (AMD EPYC).", "Together these used 14 vCPU-minutes."]}}